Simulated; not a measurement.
{"formula": "Ti2CuZn", "space_group": "P4/mmm", "property": "electric field gradients and quadrupole couplings", "method": {"name": "r²SCAN", "program": "dft", "known_error": "In our tests on 74 crystals, none a known magnet or with a U, 83 quadrupole couplings lay typically 10% from the measured ones, but small ones can be far off, and in four salts with nearly degenerate d orbitals Fe's Mössbauer splittings were mostly 1.6 to 3 times too large."}, "notes": ["The gradients are for atoms at rest. Vzz is the tensor's principal value of largest size. A coupling is the size of eQVzz/h, for the isotope's tabulated quadrupole moment Q (Stone, IAEA, INDC(NDS)-0833, 2021).", "The gradients are those of the magnetic state, whose order, uneven filling of the orbitals or slight distortion can give a site a gradient or an asymmetry that the structure's symmetry forbids. Where it makes a site's atoms differ, the largest is given. An NQR line leaves out the hyperfine field of that order, which would split it.", "The remaining notes are on the crystal's structure and ground state.", "r²SCAN can give a metal moments that are too large, or that the real one lacks, and can choose the wrong order."], "caution": "Some of these results are doubtful; see the notes after them.", "structure": {"cell": {"a": 3.956, "c": 3.781}, "sites": [["Ti", "2e", 0, 0.5, 0.5], ["Cu", "1a", 0, 0, 0], ["Zn", "1c", 0.5, 0.5, 0]], "relaxed_in": "r²SCAN", "starting_structure": "a calculated one from the Alexandria database"}, "values": {"sites": {"Ti": {"Vzz_1e21_V_per_m2": 1.98, "asymmetry": 0.17, "isotope": "49Ti", "quadrupole_coupling_size_MHz": 11.8, "highest_NQR_line_MHz": 2.53}, "Cu": {"Vzz_1e21_V_per_m2": -2.61, "asymmetry": 0.0, "Vzz_axis": "along c", "isotope": "63Cu", "quadrupole_coupling_size_MHz": 13.9, "highest_NQR_line_MHz": 6.93}, "Zn": {"Vzz_1e21_V_per_m2": -4.05, "asymmetry": 0.0, "isotope": "67Zn", "quadrupole_coupling_size_MHz": 11.9, "highest_NQR_line_MHz": 3.58}}}, "ground_state": {"method": "r²SCAN", "program": "dft", "energy_above_hull_meV_per_atom": 41, "magnetic_order": "ferromagnetic"}, "notes_on_the_results": {"notes": ["By Löwdin's projections, Cu's d orbitals hold 9.67 electrons, and dxy + dx²−y² − (dxz + dyz)/2 − dz² is +0.03, with z along the axis of Vzz. These counts move charge from anions to cations, so they compare only between sites with like neighbours, and to about 0.03 electron. A positive imbalance makes Vzz more positive, but uneven p orbitals, which aren't counted, often outweigh it.", "At Ti and Zn, a coarser mesh of k-points may change the gradient by up to a quarter, or by 0.04 × 10²¹ V/m² where it is small."]}, "run_times": {"this_property": ["r²SCAN single point with electric field gradients, 2 runs (4 atoms, spin-polarised): 39 s (6,656 k-points) and 97 s (16,464 k-points) on 16 vCPUs (AMD EPYC).", "r²SCAN single point (4 atoms, 3,456 k-points, spin-polarised): 82 s on 4 vCPUs (AMD EPYC).", "Together these used 42 vCPU-minutes."]}}